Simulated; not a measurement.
{"formula": "MnRhIrGa", "space_group": "F-43m", "property": "Bader charges", "method": {"name": "r²SCAN, with Bader's analysis of the density", "program": "our DFT code", "known_error": "In our tests on over 100 crystals, our DFT code's and VASP's mean charges of an element differed by 0.01 e in the median, and by about 0.3 e at most, in perchlorates, where our DFT code's match a calculation with all the electrons."}, "notes": ["A Bader charge is not an oxidation state: in a salt it's usually smaller, and in an alloy it also counts how the atoms share the space.", "Our own script averages the atoms' charges, and gives any maximum of the density on a bond between two like atoms of a non-metal or metalloid to those atoms.", "Electrons between the atoms, as in an electride, count as an atom's unless the density has a maximum there.", "The values leave out spin–orbit coupling.", "The remaining notes are on the crystal's structure and ground state.", "r²SCAN can give a metal moments that are too large, or that the real one lacks, and can choose the wrong order."], "caution": "The crystal's structure or ground state is in some doubt; see the notes after the results.", "values": {"mean_charges_e": {"Mn": 0.94, "Rh": -0.56, "Ir": -1.07, "Ga": 0.68}, "mean_basin_volumes_Å3": {"Mn": 9.5, "Rh": 16.0, "Ir": 18.9, "Ga": 10.6}}, "structure": {"cell": {"a": 6.039}, "sites": [["Mn", "4a", 0, 0, 0], ["Rh", "4c", 0.25, 0.25, 0.25], ["Ir", "4d", 0.75, 0.75, 0.75], ["Ga", "4b", 0.5, 0.5, 0.5]], "relaxed_in": "r²SCAN", "starting_structure": "a calculated one from the Alexandria database"}, "ground_state": {"method": "r²SCAN", "program": "our DFT code", "energy_above_hull_meV_per_atom": 17, "magnetic_order": "antiferromagnetic"}, "notes_on_the_results": {"notes": ["The remaining notes are on the crystal's structure and ground state.", "In its magnetic order, a distortion strains the crystal by up to 0.2% and shifts atoms by up to 0.01 Å, which is averaged out in the structure that is given."]}, "run_times": {"this_property": ["Our DFT code, r²SCAN single point with Bader charges (8 atoms, 2,048 k-points, spin-polarised): 44 s on 16 vCPUs (AMD EPYC)."]}}